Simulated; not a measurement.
{"formula": "YbUO4", "space_group": "R-3m", "property": "magnetic ground state among collinear orders", "method": {"name": "r²SCAN+U (U = 1 eV on uranium)", "program": "dft", "known_error": "On oxides and halides of Ce and uranium we have tested it on only two measured magnets, which are too few to give its error."}, "notes": ["The moments are spins alone, and a site's is that within a sphere whose radius is about 0.4 of its atom's shortest bond.", "A label such as O1 counts that element's sites, in the structure's order.", "The values with spin–orbit coupling rest on a further run, with no atom moved and the spins started along c. All the others leave it out. A small change in an actinide's spin doesn't show that the coupling matters little.", "The polarisation is averaged over about 0.1 eV, and is negative since it favours the spin of the negative moments.", "r²SCAN binds trivalent Yb too weakly, by about 0.6 eV for each Yb atom beyond its usual error, and divalent YbCl₂ by 0.4, in our tests against measurement. It also puts Yb's filled 4f levels too high, which narrows the gap of a compound of divalent Yb or closes it.", "The moments on uranium are the spins alone, without the orbital moment, which opposes the spin and is usually as large or larger. The real moments on uranium, and their order, may be quite different, or they may vanish."], "caution": "Some of these results are doubtful; see the notes after them.", "values": {"magnetic_order": "ferrimagnetic", "kind_of_order_is_decided_in_this_method": false, "net_moment_μB_per_formula_unit": 0.0, "site_moments_μB": {"Yb": 0.78, "U": -0.77, "O1": 0.04, "O2": 0.06}, "spin_polarisation_at_fermi_level_percent": -100, "whole_band_gap_of_the_insulating_spin_eV": 2.97, "with_spin_orbit": {"sizes_of_spin_moments_μB": {"Yb": 0.7, "U": 0.7}}, "without_it_on_the_same_k_points": {"sizes_of_spin_moments_μB": {"Yb": 0.78, "U": 0.77}}, "list_of_orders": [{"order": "spins opposed in none of the U–U pairs at 3.83 Å, half of the Yb–Yb pairs at 3.83 Å and half of the U–Yb pairs at 3.66 Å", "energy_meV_per_magnetic_atom": -10.6}, {"order": "the ground state's order (spins opposed in none of the U–U pairs at 3.83 Å, none of the Yb–Yb pairs at 3.83 Å and all of the U–Yb pairs at 3.66 Å)", "energy_meV_per_magnetic_atom": 0}, {"order": "spins opposed in all of the U–U pairs at 3.83 Å, half of the Yb–Yb pairs at 3.83 Å and half of the U–Yb pairs at 3.66 Å", "energy_meV_per_magnetic_atom": 7.1}, {"order": "the ground state's order (spins opposed in none of the U–U pairs at 3.83 Å, none of the Yb–Yb pairs at 3.83 Å and all of the U–Yb pairs at 3.66 Å) with another filling of the orbitals", "energy_meV_per_magnetic_atom": 14.6}]}, "structure": {"cell": {"a": 3.852, "c": 17.634}, "sites": [["Yb", "3a", 0, 0, 0], ["U", "3b", 0, 0, 0.5], ["O", "6c", 0, 0, 0.1313], ["O", "6c", 0, 0, 0.3809]], "relaxed_in": "r²SCAN+U (U = 1 eV on uranium)", "starting_structure": "a calculated one from the Alexandria database"}, "ground_state": {"method": "r²SCAN+U", "program": "dft", "energy_above_hull_meV_per_atom": 0}, "notes_on_the_results": {"notes": ["By their coarse meshes of k-points, the list's energies can be several meV off.", "Learned potentials relaxed some other structures of this formula and put them higher, and DFT didn't calculate them, so one may still be lower.", "The magnetic order is undecided, since the runs disagree on how the lowest states rank. One of them has a net moment of 0.8 μB per formula unit, and the values are for another. Spins are opposed in all of the U–Yb pairs at 3.69 Å and in none of the U–U pairs at 3.85 Å.", "No state is clearly lower than this one, of those found from 12 collinear starts. The list's distances and energies, per Yb or U atom, are from rougher runs with fewer k-points, on the structure relaxed from parallel spins. With the two compared states relaxed and with the full k-points, the lowest of them lies 0.2 meV per Yb or U atom below this state, which is too little to count. Some spins of a parallel start turned over by themselves, so there is no relaxed parallel state to compare with. The list leaves out further states, from +7.2 up.", "An order of the f orbitals strains the crystal by up to 1.2% and shifts atoms by up to 0.01 Å, which is averaged out in the structure that is given. Before that averaging, U has 8 O (2 at 2.10, 2 at 2.28 and 4 at 2.33 Å); Yb has 8 O (2 at 2.32, 2 at 2.36 and 4 at 2.39 Å).", "The electrons with a U may settle in several states, and this is the lowest that a search found in this cell. The orbitals with a U have less symmetry than the starting structure, and the atoms were free to follow. An order of f orbitals can distort a crystal far more here than it really does.", "It is a half-metal, with its gap in the spin of the positive moments.", "The crystal comes out as a metal with its U, which suits insulators: a U favours moments, and an order of charges or orbitals that would open a gap can be missed."]}}